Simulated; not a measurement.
{"formula": "KYbBi", "space_group": "P4/nmm", "property": "relaxed structure and formation energy", "method": {"name": "r²SCAN+rVV10", "program": "dft", "known_error": "On compounds with a large volume per atom in our tests, it missed measured formation enthalpies by 0.06 eV per atom and volumes by 1.7% on average. Its competing phases and elements may have used any of our builds. Put on one zero, their energies agreed within 0.13 meV per atom in nine of ten, but about one magnetic run in fifty ended in another state."}, "notes": ["A learned potential took the relaxation's first steps, and DFT finished it. No distortion of lower symmetry was looked for, except any that an order of spins or orbitals brings, so the crystal may be unstable against one.", "The hull is built from a list of measured and predicted phases of these elements, in the same method. Most of those were relaxed by a learned potential and then loosely by DFT, which in a few left the potential's cell as it was.", "Without spin–orbit coupling, which lowers free atoms of Tl, Pb, Bi and Po, the cohesive energy is too high.", "The formation energy is relative to bcc K, fcc Yb and rhombohedral Bi.", "r²SCAN binds trivalent Yb too weakly, by about 0.6 eV for each Yb atom beyond its usual error, and divalent YbCl₂ by 0.4, in our tests against measurement.", "With spin–orbit coupling a gap in r²SCAN+rVV10 is usually too narrow, so it needn't be nearer the real one than the gap without."], "caution": "Some of these results are doubtful; see the notes after them.", "structure": {"origin_choice": 2, "cell": {"a": 5.265, "c": 8.47}, "sites": [["K", "2c", 0.25, 0.25, 0.3648], ["Yb", "2a", 0.75, 0.25, 0], ["Bi", "2c", 0.25, 0.25, 0.788]], "relaxed_in": "r²SCAN+rVV10", "before_relaxation": {"source": "a calculated one from the Open Quantum Materials Database", "space_group": "P4/nmm", "origin_choice": 2, "cell": {"a": 5.365, "c": 8.509}, "sites": [["K", "2c", 0.25, 0.25, 0.3651], ["Yb", "2a", 0.75, 0.25, 0], ["Bi", "2c", 0.25, 0.25, 0.7911]]}}, "values": {"formation_energy_eV_per_atom": -0.787, "energy_above_hull_meV_per_atom": 3, "cohesive_energy_eV_per_atom": 2.69, "band_gap_eV": 0.17, "gap_is_direct": true, "least_direct_gap_eV": 0.17, "density_g_per_cm3": 5.96, "volume_Å3_per_atom": 39.12, "magnetic_order": "none", "formation_energy_with_spin_orbit_eV_per_atom": -0.751, "band_gap_with_spin_orbit_eV": 0.0, "states_at_fermi_level_with_spin_orbit_per_eV_per_atom": null, "dimensions_of_bonding": 3, "is_polar": false, "nearest_neighbours_Å": {"Yb–Bi": 3.19, "K–Bi": 3.58}, "neighbours": {"K": "5 Bi (1 at 3.58 and 4 at 3.94 Å), 4 Yb at 4.06 Å and 4 K at 4.37 Å", "Yb": "4 Bi at 3.19 Å, 4 Yb at 3.72 Å and 4 K at 4.06 Å", "Bi": "4 Yb at 3.19 Å and 5 K (1 at 3.58 and 4 at 3.94 Å)"}, "lowest_mixture_of_other_formulas": [{"formula": "Yb4Bi3", "space_group": "I-43d", "share_of_atoms": 0.583, "formation_energy_eV_per_atom": -1.065, "structure_is_from": "the Materials Project"}, {"formula": "K3Bi", "space_group": "P6_3/mmc", "share_of_atoms": 0.333, "formation_energy_eV_per_atom": -0.507, "structure_is_from": "the Materials Project"}, {"formula": "K", "share_of_atoms": 0.083}], "energy_above_that_mixture_meV_per_atom": 3}, "notes_on_the_results": {"notes": ["The values with spin–orbit coupling rest on a further run, with no atom moved. All the others leave it out. In our tests on four compounds of Pb, formation energies lay 0.12 eV per atom below measured enthalpies on average without the coupling, and 0.03 below with it. The states vary steeply with energy near the Fermi level, so their average can be far from the density at that level itself.", "With a gap as narrow as this crystal's, r²SCAN+rVV10 can put the wrong valley lowest, as it does in Ge.", "Learned potentials relaxed some other structures of this formula and put them higher, and DFT didn't calculate them. The nearest is in space group Pnma, and is estimated to lie about 170 meV per atom higher.", "The relaxed crystal is itself among the listed phases, one built by analogy with a form of KCaBi.", "No moments survive from a start with parallel spins.", "The band gap is direct, at M. The valence bands are as high at A, to within 0.01 eV. r²SCAN puts ytterbium's filled 4f states too high, so the real gap may be much wider than r²SCAN's.", "With spin–orbit coupling it has no gap, as the valence and conduction bands touch."]}, "run_times": {"relaxation_and_ground_state": ["The learned potential PET-MAD, first guess at the structure, which DFT may not use (6 atoms): 17 s on 4 vCPUs (AMD EPYC).", "r²SCAN+rVV10 single point, 5 runs (6 atoms): from 7 s (75 k-points, light settings) to 23 s (256 k-points) on 4 vCPUs (Intel Xeon), summing to 61 s.", "r²SCAN+rVV10 relaxation, 2 runs (6 atoms): 18 s (150 k-points, 3 steps) and 21 s (72 k-points, 6 steps) on 4 vCPUs (Intel Xeon).", "r²SCAN+rVV10 single point with band energies, 2 runs (6 atoms, 100 k-points): 21 s (bands at 34 k-points) and 22 s (bands at 79 k-points) on 4 vCPUs (Intel Xeon).", "r²SCAN+rVV10+SOC single point with band energies (6 atoms, 75 k-points, bands at 12 k-points): 9 s on 16 vCPUs (Intel Xeon).", "r²SCAN+rVV10+SOC single point with density of states (6 atoms, 72 k-points, 576-point k-mesh for the density of states): 24 s on 16 vCPUs (Intel Xeon).", "Together these used 19 vCPU-minutes."]}}